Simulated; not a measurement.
{"formula": "MnPtSnO6", "space_group": "P4_2nm", "property": "Bader charges", "method": {"name": "r²SCAN+U (U = 1.7 eV on Mn), with Bader's analysis of the density", "program": "our DFT code", "known_error": "In our tests on over 100 crystals, our DFT code's and VASP's mean charges of an element differed by 0.01 e in the median, and by about 0.3 e at most, in perchlorates, where our DFT code's match a calculation with all the electrons."}, "notes": ["A Bader charge is not an oxidation state: in a salt it's usually smaller, and in an alloy it also counts how the atoms share the space.", "Our own script averages the atoms' charges, and gives any maximum of the density on a bond between two like atoms of a non-metal or metalloid to those atoms.", "The values leave out spin–orbit coupling.", "The remaining notes are on the crystal's structure and ground state.", "In our tests on oxides, the gap in r²SCAN with a U missed measured ones by 0.5 eV on average, and was about as often too wide as too narrow.", "r²SCAN+U can choose the wrong magnetic order, or give one to a crystal that really has none."], "structure": {"cell": {"a": 4.567, "c": 9.283}, "sites": [["Mn", "2a", 0, 0, 0], ["Pt", "2a", 0, 0, 0.3345], ["Sn", "2a", 0, 0, 0.6676], ["O", "4c", 0.1839, 0.1839, 0.1597], ["O", "4c", 0.1915, 0.1915, 0.8413], ["O", "4c", 0.202, 0.202, 0.4993]], "relaxed_in": "r²SCAN+U (U = 1.7 eV on Mn)", "starting_structure": "a calculated one from the Alexandria database"}, "values": {"mean_charges_e": {"Mn": 2.06, "Pt": 1.73, "Sn": 2.63, "O": -1.07}, "mean_basin_volumes_Å3": {"Mn": 6.9, "Pt": 12.3, "Sn": 9.6, "O": 11.3}}, "ground_state": {"method": "r²SCAN+U", "program": "our DFT code", "energy_above_hull_meV_per_atom": 44, "magnetic_order": "antiferromagnetic"}, "run_times": {"this_property": ["Our DFT code, r²SCAN+U single point with Bader charges (36 atoms, 96 k-points, spin-polarised): 63 s on 16 vCPUs (AMD EPYC)."]}}